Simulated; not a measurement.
{"formula": "Ba2HgS3", "space_group": "Pnma", "property": "spin–orbit splittings at the band edges", "method": {"name": "r²SCAN with spin–orbit coupling", "program": "dft", "known_error": "In our tests on 11 semiconductors with no atom heavier than tellurium, r²SCAN's split-off energies were typically 5% under the measured ones (in Carrier and Wei, arXiv:cond-mat/0403409), while its gaps are usually too narrow, and its spin splittings have had only one test against measurement (Sakano et al., arXiv:1205.3005)."}, "notes": ["The bands, and so the gap, were made self-consistent with spin–orbit coupling, with no atom moved.", "The crystal has an inversion, which with time reversal keeps every level twofold, so no band's spins are split.", "The remaining notes are on the crystal's structure and ground state.", "The gap in r²SCAN+rVV10 is typically 20 to 30% too narrow, by our tests."], "structure": {"cell": {"a": 8.92, "b": 4.35, "c": 17.266}, "sites": [["Ba", "4c", 0.076, 0.25, 0.2149], ["Ba", "4c", 0.2411, 0.25, 0.9602], ["Hg", "4c", 0.1242, 0.25, 0.6329], ["S", "4c", 0.015, 0.25, 0.404], ["S", "4c", 0.189, 0.25, 0.7778], ["S", "4c", 0.3845, 0.25, 0.5717]], "relaxed_in": "r²SCAN+rVV10", "starting_structure": "a calculated one from the Materials Project"}, "values": {"r²SCAN_gap_without_the_coupling_eV": 1.8, "r²SCAN_gap_with_the_coupling_eV": 1.79, "valence_top_at": "Γ", "conduction_bottom_at": "Γ", "valence_spin_splitting_meV": 0, "valence_spin_splitting_coefficient_α_eV_Å": 0, "conduction_spin_splitting_meV": 0, "conduction_spin_splitting_coefficient_α_eV_Å": 0}, "ground_state": {"method": "r²SCAN+rVV10", "program": "dft", "energy_above_hull_meV_per_atom": 0, "magnetic_order": "none"}, "notes_on_the_results": {"notes": ["Without the coupling, neither edge is a threefold level that lies clear of the other bands, so no split-off energy is given."]}, "run_times": {"this_property": ["r²SCAN single point (24 atoms, 16 k-points): 21 s on 4 vCPUs (AMD EPYC).", "r²SCAN single point (24 atoms, 72 k-points): 14 s on 16 vCPUs (AMD EPYC).", "r²SCAN single point with band energies (24 atoms, 16 k-points, bands at 32 k-points): 18 s on 16 vCPUs (AMD EPYC).", "r²SCAN single point with band energies (24 atoms, 16 k-points, bands at 4 k-points): 23 s on 4 vCPUs (AMD EPYC).", "r²SCAN+SOC single point with band energies (24 atoms, 16 k-points, with a search for the band edges over many further k-points): 40 s on 16 vCPUs (AMD EPYC).", "Together these used 22 vCPU-minutes."]}}